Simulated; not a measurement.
{"formula": "TaRh4Zn3", "space_group": "P4/mmm", "property": "electric field gradients and quadrupole couplings", "method": {"name": "r²SCAN", "program": "dft", "known_error": "In our tests on 74 crystals, 83 quadrupole couplings of various elements lay typically 10% from the measured ones, and within 25% four times in five, though small ones can be far off."}, "notes": ["The gradients are for atoms at rest. Vzz is the tensor's principal value of largest size. A coupling is the size of eQVzz/h, for the isotope's tabulated quadrupole moment Q (Stone, IAEA, INDC(NDS)-0833, 2021). A site's number counts its element's sites in the structure's order.", "Spin–orbit coupling is left out, which can move the gradients at and beside Ta. In our tests it moved some heavy elements' by next to nothing, and Bi's in Bi₂Se₃ by over half."], "caution": "Some of these results are doubtful; see the notes after them.", "structure": {"cell": {"a": 4.27, "c": 6.087}, "sites": [["Ta", "1a", 0, 0, 0], ["Rh", "4i", 0, 0.5, 0.2531], ["Zn", "1b", 0, 0, 0.5], ["Zn", "1c", 0.5, 0.5, 0], ["Zn", "1d", 0.5, 0.5, 0.5]], "relaxed_in": "r²SCAN", "starting_structure": "a calculated one from the Alexandria database"}, "values": {"sites": {"Ta": {"Vzz_1e21_V_per_m2": -1.2, "asymmetry": 0.0, "isotope": "181Ta", "quadrupole_coupling_size_MHz": 92.3, "highest_NQR_line_MHz": 19.8}, "Rh": {"Vzz_1e21_V_per_m2": -3.7, "asymmetry": 0.6}, "Zn1": {"Vzz_1e21_V_per_m2": -0.69, "asymmetry": 0.0, "Vzz_axis": "along c", "isotope": "67Zn", "quadrupole_coupling_size_MHz": 2.04, "highest_NQR_line_MHz": 0.612}, "Zn2": {"Vzz_1e21_V_per_m2": 0.34, "asymmetry": 0.0, "Vzz_axis": "along c", "isotope": "67Zn", "quadrupole_coupling_size_MHz": 1.01, "highest_NQR_line_MHz": 0.302}, "Zn3": {"Vzz_1e21_V_per_m2": -0.21, "asymmetry": 0.0, "Vzz_axis": "along c", "isotope": "67Zn", "quadrupole_coupling_size_MHz": 0.632, "highest_NQR_line_MHz": 0.19}}}, "ground_state": {"method": "r²SCAN", "program": "dft", "energy_above_hull_meV_per_atom": 0, "magnetic_order": "none"}, "notes_on_the_results": {"notes": ["At Ta and Rh, a coarser mesh of k-points may change the gradient by up to a quarter, or by 0.04 × 10²¹ V/m² where it is small."]}, "run_times": {"this_property": ["r²SCAN single point with electric field gradients (8 atoms, 3,528 k-points): 16 s on 16 vCPUs (AMD EPYC).", "r²SCAN single point with electric field gradients (8 atoms, 1,694 k-points): 35 s on 4 vCPUs (AMD EPYC).", "Together these used 6.6 vCPU-minutes."]}}